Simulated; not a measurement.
{"formula": "Sc2Zr5O13", "space_group": "R3", "property": "Raman spectrum", "method": {"name": "harmonic modes at Γ, from force constants, Born charges and Raman tensors by perturbation theory in r²SCAN, with Placzek's formula for a powder's areas at 532 nm and 300 K, off resonance", "program": "The DFT code, with our own scripts for the modes, their symmetries and their areas", "known_error": "In our tests on 40 insulators, half of 110 measured Raman lines were met within 1.4%, and nine in ten within 7%; the line of largest area was the one that is measured strongest in 8 of 10 crystals (whose spectra we took from memory), and no efficiency was set against a measured one."}, "notes": ["Strongest means of largest area. Widths aren't calculated, and a narrow line may stand taller.", "Only a few kinds of bond are examined in naming a mode's motion, so it may also stretch others.", "Polar modes are given at their transverse frequencies, with only the Raman area that is scattered within about 15 cm⁻¹ of those. Their longitudinal and oblique waves scatter at other frequencies, and are left out of the lines, the total and the shares.", "Stability away from Γ wasn't calculated.", "The remaining notes are on the crystal's structure and ground state.", "The gap in r²SCAN is typically 20 to 30% too narrow, by our tests."], "caution": "Some of these results are doubtful; see the notes after them.", "structure": {"cell": {"a": 9.57, "c": 17.37}, "sites": [["Sc", "3a", 0, 0, 0], ["Sc", "9b", 0.0394, 0.2648, 0.6652], ["Zr", "3a", 0, 0, 0.4978], ["Zr", "9b", 0.0356, 0.2266, 0.1703], ["Zr", "9b", 0.1041, 0.705, 0.9905], ["Zr", "9b", 0.1473, 0.7061, 0.4848], ["O", "3a", 0, 0, 0.1358], ["O", "3a", 0, 0, 0.8488], ["O", "9b", 0.0168, 0.8189, 0.4358], ["O", "9b", 0.0245, 0.1953, 0.2945], ["O", "9b", 0.0386, 0.2509, 0.791], ["O", "9b", 0.0728, 0.2387, 0.045], ["O", "9b", 0.1173, 0.7013, 0.8643], ["O", "9b", 0.1468, 0.4659, 0.2189], ["O", "9b", 0.1572, 0.6925, 0.3604], ["O", "9b", 0.1671, 0.7324, 0.6123]], "relaxed_in": "r²SCAN", "starting_structure": "a calculated one from the Materials Project"}, "values": {"lines_allowed_by_symmetry": 78, "strongest_line_cm-1": 520, "strongest_line_percent_of_area": 6, "strongest_line_efficiency_1e-9_per_cm_per_sr": 42, "total_efficiency_1e-9_per_cm_per_sr": 710, "lines": [{"frequency_cm-1": 75, "symmetry": "A", "area_percent_of_strongest": 13, "kinetic_energy_and_motion": "Sc 49%, O 27%, Zr 24%"}, {"frequency_cm-1": 92, "symmetry": "E", "area_percent_of_strongest": 11, "kinetic_energy_and_motion": "Zr 61%, O 34%"}, {"frequency_cm-1": 95, "symmetry": "A", "area_percent_of_strongest": 29, "kinetic_energy_and_motion": "Zr 57%, O 27%, Sc 16%"}, {"frequency_cm-1": 120, "symmetry": "E", "area_percent_of_strongest": 10, "kinetic_energy_and_motion": "Zr 80%, O 16%"}, {"frequency_cm-1": 121, "symmetry": "A", "area_percent_of_strongest": 42, "kinetic_energy_and_motion": "Zr 55%, O 30%, Sc 15%"}, {"frequency_cm-1": 141, "symmetry": "E", "area_percent_of_strongest": 9, "kinetic_energy_and_motion": "Zr 82%"}, {"frequency_cm-1": 141, "symmetry": "A", "area_percent_of_strongest": 4, "kinetic_energy_and_motion": "Zr 60%, O 35%"}, {"frequency_cm-1": 145, "symmetry": "A", "area_percent_of_strongest": 2, "kinetic_energy_and_motion": "Zr 69%, Sc 19%"}, {"frequency_cm-1": 155, "symmetry": "E", "area_percent_of_strongest": 21, "kinetic_energy_and_motion": "Zr 77%"}, {"frequency_cm-1": 157, "symmetry": "A", "area_percent_of_strongest": 36, "kinetic_energy_and_motion": "Zr 82%"}, {"frequency_cm-1": 162, "symmetry": "E", "area_percent_of_strongest": 21, "kinetic_energy_and_motion": "Zr 70%, Sc 18%"}, {"frequency_cm-1": 177, "symmetry": "E", "area_percent_of_strongest": 37, "kinetic_energy_and_motion": "Zr 72%"}, {"frequency_cm-1": 187, "symmetry": "E", "area_percent_of_strongest": 48, "kinetic_energy_and_motion": "Zr 41%, Sc 39%, O 19%"}, {"frequency_cm-1": 190, "symmetry": "A", "area_percent_of_strongest": 3, "kinetic_energy_and_motion": "Sc 38%, Zr 36%, O 26%"}, {"frequency_cm-1": 195, "symmetry": "E", "area_percent_of_strongest": 17, "kinetic_energy_and_motion": "O 55%, Zr 31%"}, {"frequency_cm-1": 199, "symmetry": "A", "area_percent_of_strongest": 3, "kinetic_energy_and_motion": "Zr 45%, O 43%"}, {"frequency_cm-1": 211, "symmetry": "E", "area_percent_of_strongest": 13, "kinetic_energy_and_motion": "O 55%, Zr 35%"}, {"frequency_cm-1": 216, "symmetry": "A", "area_percent_of_strongest": 3, "kinetic_energy_and_motion": "O 45%, Zr 40%, Sc 16%"}, {"frequency_cm-1": 228, "symmetry": "A", "area_percent_of_strongest": 6, "kinetic_energy_and_motion": "Zr 53%, O 36%"}, {"frequency_cm-1": 231, "symmetry": "E", "area_percent_of_strongest": 33, "kinetic_energy_and_motion": "Zr 43%, Sc 37%, O 20%"}, {"frequency_cm-1": 239, "symmetry": "A", "area_percent_of_strongest": 2, "kinetic_energy_and_motion": "Zr 55%, O 36%"}, {"frequency_cm-1": 241, "symmetry": "E", "area_percent_of_strongest": 23, "kinetic_energy_and_motion": "Zr 40%, O 37%, Sc 23%"}, {"frequency_cm-1": 247, "symmetry": "A", "area_percent_of_strongest": 2, "kinetic_energy_and_motion": "O 47%, Sc 32%, Zr 20%; stretches Sc–O"}, {"frequency_cm-1": 265, "symmetry": "A", "area_percent_of_strongest": 5, "kinetic_energy_and_motion": "O 48%, Zr 41%"}, {"frequency_cm-1": 267, "symmetry": "E", "area_percent_of_strongest": 27, "kinetic_energy_and_motion": "O 67%, Zr 19%; stretches Sc–O and Zr–O"}, {"frequency_cm-1": 284, "symmetry": "E", "area_percent_of_strongest": 48, "kinetic_energy_and_motion": "O 38%, Sc 33%, Zr 29%"}, {"frequency_cm-1": 284, "symmetry": "A", "area_percent_of_strongest": 38, "kinetic_energy_and_motion": "O 51%, Zr 25%, Sc 24%"}, {"frequency_cm-1": 293, "symmetry": "E", "area_percent_of_strongest": 12, "kinetic_energy_and_motion": "O 51%, Zr 44%"}, {"frequency_cm-1": 299, "symmetry": "A", "area_percent_of_strongest": 6, "kinetic_energy_and_motion": "Zr 58%, O 34%"}, {"frequency_cm-1": 305, "symmetry": "E", "area_percent_of_strongest": 17, "kinetic_energy_and_motion": "O 64%, Zr 23%"}, {"frequency_cm-1": 307, "symmetry": "A", "area_percent_of_strongest": 4, "kinetic_energy_and_motion": "Zr 56%, O 39%"}, {"frequency_cm-1": 314, "symmetry": "E", "area_percent_of_strongest": 7, "kinetic_energy_and_motion": "O 55%, Zr 26%, Sc 19%; stretches Zr–O"}, {"frequency_cm-1": 319, "symmetry": "A", "area_percent_of_strongest": 5, "kinetic_energy_and_motion": "O 53%, Zr 30%, Sc 17%"}, {"frequency_cm-1": 320, "symmetry": "E", "area_percent_of_strongest": 15, "kinetic_energy_and_motion": "O 64%, Zr 23%"}, {"frequency_cm-1": 324, "symmetry": "E", "area_percent_of_strongest": 18, "kinetic_energy_and_motion": "O 69%, Zr 19%"}, {"frequency_cm-1": 326, "symmetry": "A", "area_percent_of_strongest": 11, "kinetic_energy_and_motion": "O 58%, Zr 27%"}, {"frequency_cm-1": 338, "symmetry": "E", "area_percent_of_strongest": 17, "kinetic_energy_and_motion": "O 51%, Sc 26%, Zr 23%"}, {"frequency_cm-1": 343, "symmetry": "A", "area_percent_of_strongest": 2, "kinetic_energy_and_motion": "O 91%"}, {"frequency_cm-1": 347, "symmetry": "E", "area_percent_of_strongest": 11, "kinetic_energy_and_motion": "O 70%, Zr 17%; stretches Zr–O"}, {"frequency_cm-1": 349, "symmetry": "A", "area_percent_of_strongest": 2, "kinetic_energy_and_motion": "O 42%, Sc 37%, Zr 21%; stretches Sc–O"}, {"frequency_cm-1": 366, "symmetry": "E", "area_percent_of_strongest": 23, "kinetic_energy_and_motion": "O 80%"}, {"frequency_cm-1": 370, "symmetry": "A", "area_percent_of_strongest": 15, "kinetic_energy_and_motion": "O 92%"}, {"frequency_cm-1": 375, "symmetry": "E", "area_percent_of_strongest": 41, "kinetic_energy_and_motion": "O 75%"}, {"frequency_cm-1": 386, "symmetry": "A", "area_percent_of_strongest": 39, "kinetic_energy_and_motion": "O 81%, Zr 18%"}, {"frequency_cm-1": 392, "symmetry": "E", "area_percent_of_strongest": 66, "kinetic_energy_and_motion": "O 82%"}, {"frequency_cm-1": 398, "symmetry": "E", "area_percent_of_strongest": 45, "kinetic_energy_and_motion": "O 86%; stretches Zr–O"}, {"frequency_cm-1": 399, "symmetry": "A", "area_percent_of_strongest": 23, "kinetic_energy_and_motion": "O 95%"}, {"frequency_cm-1": 411, "symmetry": "E", "area_percent_of_strongest": 88, "kinetic_energy_and_motion": "O 94%"}, {"frequency_cm-1": 413, "symmetry": "A", "area_percent_of_strongest": 34, "kinetic_energy_and_motion": "O 92%; stretches Zr–O"}, {"frequency_cm-1": 419, "symmetry": "A", "area_percent_of_strongest": 15, "kinetic_energy_and_motion": "O 87%; stretches Zr–O"}, {"frequency_cm-1": 432, "symmetry": "E", "area_percent_of_strongest": 26, "kinetic_energy_and_motion": "O 95%; stretches Zr–O"}, {"frequency_cm-1": 433, "symmetry": "A", "area_percent_of_strongest": 32, "kinetic_energy_and_motion": "O 93%"}, {"frequency_cm-1": 454, "symmetry": "A", "area_percent_of_strongest": 16, "kinetic_energy_and_motion": "O 94%"}, {"frequency_cm-1": 463, "symmetry": "A", "area_percent_of_strongest": 5, "kinetic_energy_and_motion": "O 91%; stretches Zr–O"}, {"frequency_cm-1": 468, "symmetry": "E", "area_percent_of_strongest": 43, "kinetic_energy_and_motion": "O 94%; stretches Zr–O"}, {"frequency_cm-1": 474, "symmetry": "E", "area_percent_of_strongest": 98, "kinetic_energy_and_motion": "O 96%; stretches Zr–O"}, {"frequency_cm-1": 484, "symmetry": "A", "area_percent_of_strongest": 5, "kinetic_energy_and_motion": "O 97%; stretches Zr–O"}, {"frequency_cm-1": 494, "symmetry": "E", "area_percent_of_strongest": 27, "kinetic_energy_and_motion": "O 98%; stretches Zr–O"}, {"frequency_cm-1": 506, "symmetry": "A", "area_percent_of_strongest": 41, "kinetic_energy_and_motion": "O 98%; stretches Zr–O"}, {"frequency_cm-1": 513, "symmetry": "E", "area_percent_of_strongest": 7, "kinetic_energy_and_motion": "O 96%; stretches Zr–O"}, {"frequency_cm-1": 519, "symmetry": "E", "area_percent_of_strongest": 19, "kinetic_energy_and_motion": "O 97%; stretches Zr–O"}, {"frequency_cm-1": 520, "symmetry": "A", "area_percent_of_strongest": 100, "kinetic_energy_and_motion": "O 98%; stretches Zr–O"}, {"frequency_cm-1": 531, "symmetry": "A", "area_percent_of_strongest": 7, "kinetic_energy_and_motion": "O 95%; stretches Zr–O"}, {"frequency_cm-1": 538, "symmetry": "E", "area_percent_of_strongest": 61, "kinetic_energy_and_motion": "O 97%; stretches Zr–O"}, {"frequency_cm-1": 545, "symmetry": "A", "area_percent_of_strongest": 10, "kinetic_energy_and_motion": "O 93%; stretches Zr–O"}, {"frequency_cm-1": 557, "symmetry": "E", "area_percent_of_strongest": 20, "kinetic_energy_and_motion": "O 95%; stretches Zr–O"}, {"frequency_cm-1": 575, "symmetry": "E", "area_percent_of_strongest": 8, "kinetic_energy_and_motion": "O 99%; stretches Zr–O"}, {"frequency_cm-1": 576, "symmetry": "A", "area_percent_of_strongest": 13, "kinetic_energy_and_motion": "O 98%; stretches Zr–O"}, {"frequency_cm-1": 596, "symmetry": "A", "area_percent_of_strongest": 8, "kinetic_energy_and_motion": "O 94%; stretches Sc–O"}, {"frequency_cm-1": 610, "symmetry": "A", "area_percent_of_strongest": 4, "kinetic_energy_and_motion": "O 98%; stretches Zr–O"}, {"frequency_cm-1": 619, "symmetry": "E", "area_percent_of_strongest": 64, "kinetic_energy_and_motion": "O 95%; stretches Zr–O and Sc–O"}, {"frequency_cm-1": 626, "symmetry": "E", "area_percent_of_strongest": 32, "kinetic_energy_and_motion": "O 97%; stretches Zr–O"}, {"frequency_cm-1": 639, "symmetry": "A", "area_percent_of_strongest": 10, "kinetic_energy_and_motion": "O 94%; stretches Zr–O"}, {"frequency_cm-1": 674, "symmetry": "E", "area_percent_of_strongest": 7, "kinetic_energy_and_motion": "O 96%; stretches Zr–O"}, {"frequency_cm-1": 709, "symmetry": "E", "area_percent_of_strongest": 2, "kinetic_energy_and_motion": "O 96%; stretches Zr–O"}, {"frequency_cm-1": 718, "symmetry": "A", "area_percent_of_strongest": "<1", "kinetic_energy_and_motion": "O 95%; stretches Zr–O"}, {"frequency_cm-1": 734, "symmetry": "E", "area_percent_of_strongest": 19, "kinetic_energy_and_motion": "O 95%; stretches Zr–O"}, {"frequency_cm-1": 753, "symmetry": "A", "area_percent_of_strongest": 3, "kinetic_energy_and_motion": "O 97%; stretches Zr–O"}], "optical_modes_by_where_symmetry_allows_them": {"Raman and infrared": "39A + 39E"}, "mean_electronic_permittivity": 4.87}, "ground_state": {"method": "r²SCAN", "program": "dft", "energy_above_hull_meV_per_atom": 38, "magnetic_order": "none"}, "notes_on_the_results": {"notes": ["The line at 474 cm⁻¹ is 98% as strong as the strongest, so a small error could make them change places.", "In the vibration at 520 cm⁻¹, with the largest move of an atom taken as 0.1 Å, the first-order changes of length include −0.06 to +0.09 Å for Zr–O (2.07 to 2.24 Å long, and changing most at 2.20) and −0.05 to +0.07 Å for Sc–O (2.07 to 2.36 Å long, and changing most at 2.36).", "For the three strongest lines, the sites with at least 15% of the kinetic energy are: O7 (32%) and O5 (17%) in the A line at 520 cm⁻¹; O10 (20%) in the E line at 474 cm⁻¹; O9 (16%), O4 (16%) and O3 (15%) in the E line at 411 cm⁻¹. An element's sites are numbered in the structure's order."]}, "run_times": {"this_property": ["r²SCAN DFPT Γ-point phonons, permittivity and Born charges with their ground state (40 atoms, 3×3×3 k-mesh, further k-points of its own for the field's response): 7 s on one H100 GPU.", "r²SCAN DFPT Raman tensors and χ⁽²⁾ with their ground state (40 atoms, 2×2×2 k-mesh, 3×3×3 k-mesh for the density and further k-points of its own for the field's response): 2.4 min on 16 vCPUs (AMD EPYC).", "Together these used 39 vCPU-minutes and 7 s of an H100."]}}